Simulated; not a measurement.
{"formula": "Ce6TiSi2S14", "space_group": "P3", "property": "refractive index and optical absorption", "method": {"name": "r²SCAN by independent particles, moved to HSE06's gap, without excitons, local fields, phonons or spin–orbit coupling", "program": "dft", "known_error": "We have no test on magnets, and in our tests on 54 other crystals with direct gaps over 1.2 eV, it missed the refractive index measured below the gap by 3% on average."}, "notes": ["Spin–orbit coupling, which is left out, splits a partly filled f shell, and may change the gap and this spectrum markedly.", "HSE06 can hold up moments and open a false gap in a compound that is really a metal, as many with one d electron or a mixed valence are.", "The onsets share the error of HSE06's gap. In our tests on 44 magnetic insulators of 3d metals, HSE06 missed the measured gap, mostly an edge of absorption, by 0.7 eV on average, and was usually too wide.", "Coordinates of k are in the reciprocal axes of the conventional cell.", "The remaining notes are on the crystal's structure and ground state.", "r²SCAN leaves the 4f electron of trivalent Ce at the Fermi level, which can make an insulator a metal. A partly filled 4f shell has several states in r²SCAN, and a calculation can end in one that is up to 0.1 eV per atom above the lowest.", "Beside the open 4f shell of trivalent Ce, Eu or Yb, the gap in r²SCAN usually opens at the 4f levels, and was 4 to 8 times too narrow in our tests on five oxides.", "r²SCAN can choose the wrong magnetic order, or give one to a crystal that really has none."], "caution": "Some of these results are doubtful; see the notes after them.", "structure": {"cell": {"a": 10.258, "c": 5.771}, "sites": [["Ce", "3d", 0.1254, 0.3564, 0], ["Ce", "3d", 0.3579, 0.2326, 0.5031], ["Ti", "1a", 0, 0, 0.2693], ["Si", "1b", "1/3", "2/3", 0.4125], ["Si", "1c", "2/3", "1/3", 0.9197], ["S", "1b", "1/3", "2/3", 0.776], ["S", "1c", "2/3", "1/3", 0.2832], ["S", "3d", 0.0822, 0.2404, 0.5038], ["S", "3d", 0.1136, 0.5884, 0.274], ["S", "3d", 0.2405, 0.1554, 0.0315], ["S", "3d", 0.5241, 0.1138, 0.7809]], "relaxed_in": "r²SCAN", "starting_structure": "a guess, made by putting other elements into another crystal's structure, and relaxing or resizing it with learned potentials"}, "values": {"refractive_index_at_long_wavelengths": 2.7, "electronic_permittivity": 7.31, "refractive_index_at_589_nm": 2.57, "refractive_index_at_589_nm_by_polarisation": {"across c": 2.6, "along c": 2.49}, "birefringence_at_long_wavelengths": 0.073, "birefringence_at_589_nm": 0.11, "abbe_number": null, "onset_of_direct_absorption_at_1_per_μm_eV": 1.24, "onset_above_band_gap_eV": 0.12, "onset_of_direct_absorption_at_10_per_μm_eV": 1.34, "direct_absorption_at_589_nm_per_μm": 5.2, "efficiency_of_an_ideal_solar_cell_0.5_μm_thick_by_direct_absorption_percent": 28.7}, "ground_state": {"method": "r²SCAN", "program": "dft", "energy_above_hull_meV_per_atom": 0, "magnetic_order": "ferromagnetic", "kind_of_order_is_decided_in_this_method": false}, "notes_on_the_results": {"notes": ["Every transition is moved up by 0.60 eV, which makes the least direct gap 1.13 eV, as in HSE06. That is also its band gap, to within 0.02 eV.", "The transition across r²SCAN's least direct gap, at a point near k = (0.33, 0.33, 0.04), is forbidden or nearly so: its Kane energy 2|p|²/m is under 0.01 eV. The first transition at that point whose mean Kane energy is 1 eV or more lies 2.62 eV higher.", "Up to 8 eV, the mean ε₂, smoothed by 0.1 eV, has peaks of 3.9 at 1.4 eV and 9.3 at 6.8 eV.", "Light of 589 nm lies above the direct gap, so the index there is the real part of a complex one, which we haven't tested and which can change fast with the wavelength. The mean index rises by 0.1232 from 656 to 486 nm, for an Abbe number of 12.7, which doesn't count, since the crystal absorbs at or near those wavelengths.", "Sunlight (AM1.5G) offers 44.0 mA/cm² above the band gap of 1.11 eV, of which a film 500 nm thick on a mirror, with no reflection at its front, absorbs 38.3. With only the radiative loss of a perfect absorber with that gap, a film's efficiency would be 28.7%. That is as uncertain as the absorption near the edge.", "The shift exceeds the gap that it corrects, so the strength of the absorption near the edge is uncertain. Where that absorption is strong, the index is uncertain too, even at long wavelengths. In a magnet one shift for all transitions is crude, and those within an ion's own shell, which colour many such crystals, are missing. r²SCAN misplaces the f levels of Ce, so the transitions from or to them are unreliable.", "The remaining notes are on the crystal's structure and ground state.", "The magnetic order is undecided, since the lowest states are too close to rank with confidence."]}, "run_times": {"this_property": ["HSE06 single point with band energies (23 atoms, 16 k-points, bands at 3 k-points, spin-polarised): 39 min on 16 vCPUs (Intel Xeon).", "r²SCAN single point with independent-particle optics, with its SCF unconverged, 2 runs (23 atoms, 112 k-points, 175 empty bands, spin-polarised): 6.5 to 9.1 min each on 16 vCPUs (AMD EPYC).", "r²SCAN single point with independent-particle optics (23 atoms, 112 k-points, 175 empty bands, k·p interpolation between the k-points, spin-polarised): 32 min on 32 vCPUs (Intel Xeon).", "r²SCAN single point with independent-particle optics (23 atoms, 112 k-points, 1 k-point for the optics, 111 empty bands, spin-polarised): 15 min on 16 vCPUs (Intel Xeon).", "Together these used 36 vCPU-hours."]}}